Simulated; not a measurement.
{"material": "amorphous SiO₂/largely crystalline HfO₂ with an oxide layer of 50% Al and 50% Ca, at 3.6×10¹⁴ cations/cm²", "family": "thinner and thicker dipole layers between amorphous silica and largely crystalline hafnia", "design": {"dopant": "Al", "codopant": "Ca", "share": 50, "cations": 4}, "added_cations_1e14_per_cm2": {"Al": 1.81, "Ca": 1.81}, "method": "Learned potentials made this structure. NEP89 quenched the two films, and PET-MAD relaxed them, and then, with every mass set to 25 u, melted the middle of the stack at 5000 K, held it at 3200 K for 4.5 ps, cooled it to 1400 K in 9 ps and then to 100 K, and relaxed it. r²SCAN at 500 eV (PAW, Γ point, dipole correction) then relaxed it for up to 12 steps, towards 0.12 eV/Å. Atoms tagged 0 stayed where the potentials put them, and those tagged 2 moved as one body. The undoped stacks' and crystalline oxides' values were calculated beforehand in the DFT code, with the same PAW files. A threshold shift is the vacuum step of a blank, which is the same stack with a layer of HfO₂, less this stack's. The blank's layer has as many cations as this one. What HSE06 adds to the blank is taken from a blank with eight. No cell was tested for whether bonds still join the silica to the hafnia.", "check_against_measurements": "At this dose the method failed its check. With La, Al and Y, mean shifts from the blank were 0.165 V off, where predicting no shift gives 0.166, though the three came out in the measured order. From the stack with no layer, which wasn't the check's zero, they were 0.05 V off. The measured values were interpolated or scaled from other doses, and the other elements and quantities are unchecked at this one. Measured with Al alone, in other stacks: +40 mV for each 10¹⁴/cm² (Suarez-Segovia et al., IEEE Electron Device Letters), and +0.12 V for 0.56 nm of its oxide (Zheng et al., IEEE Transactions on Electron Devices, 2022). No measured shift was compared for Ca.", "limits": "There is no silicon channel, gate metal or fixed charge, and the layer was put at the interface by hand. The potentials have no explicit long-range electrostatics. PET-MAD's energies favour large dipoles more than r²SCAN's do, so it probably exaggerates differences between layers. The slab's free faces can set its gap. The melt's height is fixed by an assumed volume for each oxide, which the added thickness mostly repeats.", "note": "This is one small glass. Its step scatters from glass to glass by 0.6 to 1.2 V, depending on the layer, so only the mean of many is a prediction. A state's shares are as the DFT code divides it among the atoms, and another division would give other shares.", "zero_of_the_shifts": "The blank only adds HfO₂ to HfO₂, which should shift nothing, yet its vacuum step lies 0.21 ± 0.05 V from that of the stack with no layer, for an unknown cause. So the zero of these shifts is unsure by about that much, and those from the blank were mostly more negative than the measured ones.", "threshold_shift_of_all_cells_V": {"mean": -0.305, "standard_error": 0.076, "cells": 128, "mean_from_the_stack_with_no_layer": -0.091}, "r2SCAN": {"vacuum_step_hafnia_less_silica_eV": -1.099, "slab_gap_eV": 4.102, "highest_filled_state_shares": {"O": 0.94, "Si": 0.0, "Hf": 0.06, "Al": 0.0, "Ca": 0.0}, "lowest_empty_state_shares": {"O": 0.4, "Si": 0.0, "Hf": 0.6, "Al": 0.0, "Ca": 0.0}, "threshold_shift_V": 0.182, "largest_force_left_eV_per_angstrom": 0.083, "dopants": {"Al": {"effective_coordination_number": 3.93, "oxygen_bond_angstrom": 1.742, "share_of_its_oxygens_on_Si": 0.62, "share_of_its_oxygens_on_Hf": 0.5}, "Ca": {"effective_coordination_number": 3.69, "oxygen_bond_angstrom": 2.28, "share_of_its_oxygens_on_Si": 0.14, "share_of_its_oxygens_on_Hf": 0.86}}, "Si_O_Si_bridges": 45, "oxygens_on_one_Si": 6, "O_O_bonds": 0}, "structure_from_the_learned_potentials": {"cell_angstrom": [10.5, 10.5, 27.0], "elements": "O Si O O O O O O Si Si O O O Si O O O Si O O Si O O O Si Si O Si Si Si Si O O O O O O Si Si O Si O Si O O O O O Si Si O O O Si O O O Si O O Si O Si O O Si Si O O O O O Hf O O O Hf O O O O O O O O O Hf O Hf O O O O O O O Hf O O O O O Hf O Hf O O O Hf O Hf Hf Hf O O O Hf O Hf Hf O O O Hf Hf O Hf O Hf O O Hf O O O Hf O Hf Hf Hf O Hf O O O Al O Al Ca O O O Ca", "tags": "110000110001111101010001101100011000100010010101110001001001010101101000212111222211222212122122111221111212222212121111211221222122111112122111111111111", "positions_angstrom": [[1.405, 3.799, 12.265], [0.812, 1.095, 9.14], [7.84, 9.416, 5.488], [8.157, 5.403, 7.278], [1.144, 0.239, 5.735], [3.814, 4.537, 5.476], [7.39, 9.23, 10.1], [6.54, 1.009, 9.589], [5.002, 1.686, 6.01], [2.759, 5.348, 6.438], [5.724, 2.92, 5.265], [4.085, 3.317, 12.65], [4.84, 9.488, 9.968], [4.781, 9.094, 11.539], [7.513, 6.586, 10.828], [5.042, 7.474, 11.77], [7.448, 3.324, 8.786], [8.876, 5.689, 11.063], [1.737, 1.59, 7.857], [3.325, 9.595, 12.062], [8.158, 5.497, 5.65], [0.932, 2.723, 5.537], [3.029, 6.828, 5.857], [9.269, 5.006, 9.651], [10.027, 8.213, 11.527], [9.995, 9.21, 8.54], [9.96, 8.572, 9.987], [0.653, 2.439, 11.876], [6.322, 9.556, 6.054], [4.019, 7.942, 6.472], [8.679, 4.283, 8.328], [5.276, 5.784, 9.788], [8.536, 4.716, 12.25], [1.177, 5.092, 6.337], [6.14, 9.698, 7.672], [0.122, 8.522, 5.492], [0.856, 8.915, 12.196], [4.744, 5.787, 8.334], [5.435, 4.437, 5.719], [9.903, 0.354, 8.59], [5.96, 6.285, 11.124], [5.652, 0.36, 5.394], [0.051, 3.935, 6.115], [6.597, 2.52, 12.155], [9.838, 3.474, 7.51], [5.157, 3.154, 10.09], [8.956, 8.503, 7.528], [1.651, 10.471, 10.051], [1.843, 10.178, 11.642], [6.104, 2.422, 8.962], [4.578, 7.365, 7.909], [5.369, 8.294, 5.64], [9.338, 4.465, 5.161], [7.603, 9.634, 11.682], [8.583, 6.984, 5.25], [2.973, 9.179, 6.382], [0.459, 2.251, 10.236], [1.333, 9.26, 6.339], [5.412, 1.902, 7.556], [5.789, 5.023, 12.108], [9.041, 8.372, 5.906], [6.088, 9.686, 12.325], [1.845, 1.586, 6.237], [8.651, 8.54, 12.316], [5.596, 4.886, 7.281], [5.371, 3.413, 11.728], [6.225, 9.976, 9.244], [3.397, 1.702, 5.828], [10.151, 6.603, 11.601], [3.217, 5.222, 8.021], [0.969, 8.95, 7.895], [6.674, 5.241, 5.02], [6.591, 7.614, 21.553], [1.932, 4.486, 17.272], [0.047, 5.876, 21.927], [4.595, 7.162, 16.023], [8.1, 9.384, 16.77], [9.982, 5.818, 14.785], [2.489, 9.372, 21.974], [5.294, 9.363, 21.923], [2.808, 4.116, 20.15], [0.088, 4.127, 19.963], [4.288, 9.29, 18.279], [6.703, 2.568, 17.652], [2.49, 5.866, 21.968], [8.063, 0.617, 20.162], [6.589, 0.615, 21.55], [7.735, 9.368, 21.98], [0.143, 3.936, 17.832], [0.094, 0.618, 19.966], [6.731, 9.306, 18.182], [0.04, 2.379, 21.917], [2.813, 0.617, 20.159], [2.226, 2.876, 14.79], [5.344, 7.608, 19.965], [8.066, 7.621, 20.169], [5.537, 7.644, 17.75], [4.484, 4.162, 16.197], [6.884, 0.439, 16.268], [5.337, 4.113, 19.957], [2.483, 2.371, 21.969], [9.492, 0.481, 16.336], [5.333, 0.516, 17.749], [7.109, 7.731, 16.173], [3.054, 2.533, 16.489], [0.096, 7.633, 19.974], [1.345, 2.119, 17.519], [8.06, 4.123, 20.157], [3.928, 5.866, 20.44], [7.731, 2.368, 21.968], [9.178, 5.871, 20.453], [1.34, 4.12, 21.546], [3.125, 5.851, 16.395], [5.343, 0.61, 19.962], [9.403, 9.355, 18.388], [5.293, 5.859, 21.919], [8.444, 6.172, 16.341], [8.389, 0.466, 11.939], [0.406, 7.843, 17.819], [9.064, 4.243, 14.083], [5.288, 2.366, 21.916], [9.751, 5.875, 18.101], [4.067, 0.871, 16.295], [1.346, 7.621, 21.557], [1.34, 0.62, 21.551], [4.194, 5.922, 18.296], [3.929, 9.367, 20.445], [7.736, 5.864, 21.978], [9.173, 2.372, 20.443], [9.323, 3.853, 16.282], [0.045, 9.379, 21.938], [3.924, 2.367, 20.439], [4.214, 2.434, 18.36], [8.015, 2.426, 14.467], [6.851, 5.728, 17.708], [8.19, 2.054, 16.434], [7.45, 5.161, 14.871], [6.586, 4.116, 21.545], [0.271, 0.526, 17.915], [9.182, 9.372, 20.457], [2.814, 7.619, 20.162], [5.579, 4.171, 17.912], [9.392, 2.288, 18.334], [9.6, 7.946, 16.288], [1.649, 7.148, 16.425], [8.076, 1.914, 12.755], [9.753, 2.554, 12.703], [2.665, 3.906, 13.482], [1.089, 7.112, 14.234], [1.445, 9.5, 17.804], [1.435, 1.053, 12.37], [2.891, 5.548, 14.287], [5.393, 5.765, 14.337]]}, "structure_after_r2SCAN": {"cell_angstrom": [10.5, 10.5, 27.0], "elements": "O Si O O O O O O Si Si O O O Si O O O Si O O Si O O O Si Si O Si Si Si Si O O O O O O Si Si O Si O Si O O O O O Si Si O O O Si O O O Si O O Si O Si O O Si Si O O O O O Hf O O O Hf O O O O O O O O O Hf O Hf O O O O O O O Hf O O O O O Hf O Hf O O O Hf O Hf Hf Hf O O O Hf O Hf Hf O O O Hf Hf O Hf O Hf O O Hf O O O Hf O Hf Hf Hf O Hf O O O Al O Al Ca O O O Ca", "tags": "110000110001111101010001101100011000100010010101110001001001010101101000212111222211222212122122111221111212222212121111211221222122111112122111111111111", "positions_angstrom": [[1.4, 3.608, 12.516], [0.847, 1.051, 9.134], [7.84, 9.416, 5.488], [8.157, 5.403, 7.278], [1.144, 0.239, 5.735], [3.814, 4.537, 5.476], [7.353, 9.052, 10.054], [6.65, 0.942, 9.541], [5.002, 1.686, 6.01], [2.759, 5.348, 6.438], [5.724, 2.92, 5.265], [4.124, 2.974, 12.572], [4.847, 9.502, 9.965], [4.805, 8.994, 11.508], [7.515, 6.433, 10.978], [5.009, 7.372, 11.671], [7.448, 3.324, 8.786], [8.912, 5.571, 11.141], [1.737, 1.59, 7.857], [3.352, 9.475, 12.03], [8.158, 5.497, 5.65], [0.932, 2.723, 5.537], [3.029, 6.828, 5.857], [9.254, 4.952, 9.68], [10.064, 8.12, 11.504], [9.995, 9.21, 8.54], [9.947, 8.538, 9.974], [0.733, 2.291, 11.865], [6.322, 9.556, 6.054], [4.019, 7.942, 6.472], [8.679, 4.283, 8.328], [5.356, 5.685, 9.75], [8.696, 4.595, 12.354], [1.177, 5.092, 6.337], [6.14, 9.698, 7.672], [0.122, 8.522, 5.492], [0.889, 8.834, 12.131], [4.744, 5.787, 8.334], [5.435, 4.437, 5.719], [9.903, 0.354, 8.59], [5.943, 6.154, 11.146], [5.652, 0.36, 5.394], [0.051, 3.935, 6.115], [6.701, 2.465, 12.184], [9.838, 3.474, 7.51], [5.191, 3.018, 10.08], [8.956, 8.503, 7.528], [1.676, 10.401, 10.014], [1.888, 10.06, 11.597], [6.159, 2.353, 8.943], [4.578, 7.365, 7.909], [5.369, 8.294, 5.64], [9.338, 4.465, 5.161], [7.62, 9.453, 11.628], [8.583, 6.984, 5.25], [2.973, 9.179, 6.382], [0.599, 2.233, 10.226], [1.333, 9.26, 6.339], [5.412, 1.902, 7.556], [5.711, 4.869, 12.096], [9.041, 8.372, 5.906], [6.125, 9.539, 12.308], [1.845, 1.586, 6.237], [8.683, 8.413, 12.312], [5.596, 4.886, 7.281], [5.413, 3.238, 11.7], [6.246, 9.92, 9.242], [3.397, 1.702, 5.828], [10.202, 6.517, 11.561], [3.217, 5.222, 8.021], [0.969, 8.95, 7.895], [6.674, 5.241, 5.02], [6.99, 7.045, 21.564], [2.32, 3.928, 17.33], [0.447, 5.306, 21.938], [4.977, 6.59, 16.053], [8.463, 8.862, 16.775], [10.283, 5.363, 14.813], [2.889, 8.803, 21.985], [5.694, 8.794, 21.934], [3.207, 3.547, 20.161], [0.488, 3.558, 19.974], [4.66, 8.732, 18.282], [7.121, 2.087, 17.614], [2.889, 5.297, 21.979], [8.463, 0.048, 20.173], [6.989, 0.046, 21.561], [8.135, 8.799, 21.99], [0.519, 3.367, 17.828], [0.494, 0.05, 19.977], [7.106, 8.77, 18.191], [0.439, 1.81, 21.928], [3.213, 0.048, 20.17], [2.543, 2.369, 14.835], [5.744, 7.04, 19.976], [8.466, 7.052, 20.18], [5.921, 7.092, 17.77], [4.847, 3.621, 16.199], [7.245, -0.087, 16.283], [5.736, 3.544, 19.968], [2.883, 1.802, 21.98], [9.86, -0.054, 16.313], [5.689, -0.043, 17.744], [7.484, 7.193, 16.212], [3.429, 1.991, 16.503], [0.496, 7.064, 19.985], [1.73, 1.562, 17.533], [8.46, 3.554, 20.168], [4.327, 5.297, 20.451], [8.13, 1.799, 21.979], [9.578, 5.302, 20.464], [1.739, 3.551, 21.557], [3.471, 5.322, 16.455], [5.742, 0.041, 19.973], [9.768, 8.818, 18.398], [5.692, 5.29, 21.93], [8.807, 5.656, 16.398], [8.4, 0.306, 11.752], [0.763, 7.321, 17.862], [9.372, 3.822, 14.062], [5.688, 1.798, 21.926], [10.114, 5.313, 18.11], [4.428, 0.324, 16.291], [1.745, 7.052, 21.568], [1.74, 0.051, 21.562], [4.569, 5.364, 18.318], [4.329, 8.798, 20.456], [8.135, 5.295, 21.988], [9.573, 1.803, 20.454], [9.785, 3.266, 16.212], [0.445, 8.81, 21.948], [4.324, 1.798, 20.45], [4.618, 1.871, 18.355], [8.24, 1.97, 14.441], [7.222, 5.196, 17.77], [8.558, 1.53, 16.374], [7.78, 4.617, 14.995], [6.985, 3.547, 21.556], [0.625, -0.009, 17.914], [9.582, 8.803, 20.468], [3.214, 7.05, 20.172], [5.952, 3.628, 17.927], [9.769, 1.731, 18.33], [9.989, 7.436, 16.299], [2.008, 6.61, 16.501], [8.115, 1.67, 12.698], [9.777, 2.308, 12.555], [2.813, 3.51, 13.582], [1.363, 6.704, 14.363], [1.801, 8.966, 17.804], [1.522, 0.932, 12.35], [3.147, 5.091, 14.386], [5.724, 5.111, 14.44]]}, "run_times": ["melt and quench of 2 cells with the learned potential PET-MAD, 64 runs (153 atoms): 3,004 to 7,152 s each on 4 vCPUs (AMD EPYC).", "r²SCAN relaxation, 128 runs (153 atoms): 80 to 699 s each on 16 vCPUs (AMD EPYC, Intel Xeon).", "HSE06 single point, 4 runs (153 atoms): 375 to 753 s each on 16 vCPUs (AMD EPYC, Intel Xeon)."]}